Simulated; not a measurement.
{"formula": "KIrTeO6", "space_group": "Imma", "property": "relaxed structure and formation energy", "method": {"name": "r²SCAN", "program": "The DFT code, and the DFT code for spin–orbit coupling, in r²SCAN's locally collinear form", "known_error": "On oxides and halides in our tests, it missed measured formation enthalpies by 0.07 eV per atom and volumes by 1% on average. Its competing phases and elements may have used any of our builds. Put on one zero, their energies agreed within 0.13 meV per atom in nine of ten, but about one magnetic run in fifty ended in another state."}, "notes": ["The values with spin–orbit coupling rest on a further run, with no atom moved and the spins started along c. All the others leave it out.", "The hull is built from a list of measured and predicted phases of these elements, in the same method. Most of those were relaxed by a learned potential and then loosely by DFT, which in a few left the potential's cell as it was.", "In our tests the cohesive energies of 22 transition metals missed by 0.4 eV per atom on average, and a compound carries its elements' errors in proportion.", "A label such as O1 counts that element's sites, in the structure's order.", "The formation energy is relative to bcc K, fcc Ir, trigonal Te and O₂ molecules.", "Our list of phases has no other structure of this formula, so none was compared.", "Its gap is called direct or indirect in the zone of the magnetic cell, which is twice as large as the crystal's primitive cell and folds its bands.", "The magnetic orders were compared without spin–orbit coupling, which is strong on Ir, and can change which is lowest.", "r²SCAN can choose the wrong magnetic order, or give one to a crystal that really has none."], "caution": "Some of these results are doubtful; see the notes after them.", "values": {"formation_energy_eV_per_atom": -1.166, "energy_above_hull_meV_per_atom": 6, "cohesive_energy_eV_per_atom": 4.2, "band_gap_eV": 0.27, "gap_is_direct": false, "least_direct_gap_eV": 0.39, "density_g_per_cm3": 5.93, "volume_Å3_per_atom": 14.16, "magnetic_order": "antiferromagnetic", "kind_of_order_is_decided_in_this_method": true, "net_moment_μB_per_formula_unit": 0.0, "formation_energy_with_spin_orbit_eV_per_atom": -1.173, "band_gap_with_spin_orbit_eV": 0.31, "dimensions_of_bonding": 3, "is_polar": false, "nearest_neighbours_Å": {"Ir–O": 1.9, "Te–O": 1.92, "K–O": 3.0}, "neighbours": {"K": "6 O (4 at 3.00 and 2 at 3.05 Å) [KO₆ octahedron; 12 more O at 3.55 to 3.65 Å]", "Ir": "6 O (2 at 1.90 and 4 at 1.97 Å) [IrO₆ octahedron, angles 83 to 97°]", "Te": "6 O (4 at 1.92 and 2 at 1.94 Å) [TeO₆ octahedron, angles 85 to 95°]", "O1": "2 Ir at 1.90 Å (135° apart) and 1 K at 3.05 Å", "O2": "2 Te at 1.94 Å (137° apart) and 1 K at 3.05 Å", "O3": "1 Te at 1.92 Å, 1 Ir at 1.97 Å (Te–O–Ir 133°) and 1 K at 3.00 Å"}, "shortest_distances_of_other_pairs_Å": {"Ir–Ir": 3.51}, "lowest_mixture_of_other_formulas": [{"formula": "K2IrTe3O12", "space_group": "C2/m", "share_of_atoms": 0.667, "formation_energy_eV_per_atom": -1.249, "structure_is_by_analogy": true}, {"formula": "K2Ir3O9", "space_group": "I23", "share_of_atoms": 0.259, "formation_energy_eV_per_atom": -1.105, "structure_is_by_analogy": true}, {"formula": "IrO2", "space_group": "P4_2/mnm", "share_of_atoms": 0.056, "formation_energy_eV_per_atom": -0.949, "structure_is_from": "the Materials Project"}, {"formula": "O2", "space_group": "C2/m", "share_of_atoms": 0.018, "formation_energy_eV_per_atom": -0.028, "structure_is_from": "the Materials Project"}], "energy_above_that_mixture_meV_per_atom": 6}, "structure": {"cell": {"a": 7.024, "b": 7.219, "c": 10.05}, "sites": [["K", "4e", 0, 0.25, 0.6255], ["Ir", "4c", 0.25, 0.25, 0.25], ["Te", "4a", 0, 0, 0], ["O", "4e", 0, 0.25, 0.3217], ["O", "4e", 0, 0.25, 0.9291], ["O", "16j", 0.2009, 0.0462, 0.1249]], "relaxed_in": "r²SCAN", "before_relaxation": {"source": "a calculated one from the Alexandria database", "space_group": "Imma", "cell": {"a": 7.138, "b": 7.315, "c": 10.201}, "sites": [["K", "4e", 0, 0.25, 0.6261], ["Ir", "4c", 0.25, 0.25, 0.25], ["Te", "4a", 0, 0, 0], ["O", "4e", 0, 0.25, 0.3174], ["O", "4e", 0, 0.25, 0.9261], ["O", "16j", 0.203, 0.0469, 0.1242]]}}, "notes_on_the_results": {"notes": ["DFT reaches this structure both by itself and after a learned potential has taken the relaxation's first steps. No distortion of lower symmetry was looked for, except any that an order of spins or orbitals brings, so the crystal may be unstable against one.", "Through its 6 O, Ir shares corners with 2 Ir (Ir–O–Ir 135°) and 4 Te. Through its 6 O, Te shares corners with 4 Ir and 2 Te (Te–O–Te 137°). That count leaves out K.", "Spin–orbit coupling changes the gap by at most a third, and on average narrows the direct gaps by under a third of the least one, so the bands are taken not to be inverted by it.", "Without a U, the gap in r²SCAN of a compound with moments on an open d shell can be several times too narrow.", "By the formula's charges, its Ir has four 5d electrons, and in an octahedron spin–orbit coupling usually leaves such an ion with no moment (J = 0). So the real crystal may well have no moments on Ir, and no order of them. In our tests K₂OsBr₆ and Ba₂YIrO₆ kept their moments even with the coupling, though both are really non-magnetic (Warzanowski et al., doi:10.1103/PhysRevB.108.125120, 2023; and Hammerath et al., arXiv:1707.06027, 2017).", "The two runs' gaps are 0.31 eV with the coupling and 0.29 eV without it. The gap with the coupling is given as it stands, so its difference from the ground state's own gap includes the change of PAW data.", "With spin–orbit coupling, Ir's spin density can point many ways within each atom, and r²SCAN has no unique form for that. The run with it takes the locally collinear form, which follows the spin's direction at each point. The gap and Ir's spin can depend strongly on that choice, and on the code. The projected form, which is the DFT code's default and takes only the spin along one axis, tends to give narrower gaps, and the multicollinear form wider ones. None is known to be the most accurate. We haven't tested this form's energies or densities of states against another code."]}, "run_times": {"relaxation_and_ground_state": ["The learned potential PET-MAD, first guess at the structure, which DFT may not use (18 atoms): 21 s on 4 vCPUs (Intel Xeon).", "r²SCAN single point, 4 runs (18 atoms): from 13 s (5×5×5 k-mesh, light settings) to 30 s (48 k-points, spin-polarised) on 4 vCPUs (Intel Xeon), summing to 96 s.", "r²SCAN single point, 13 runs (spin-polarised): from 10 s to 35 s (both of those: 18 atoms, 5×5×5 k-mesh, light settings) on 16 vCPUs (Intel Xeon), summing to 5.6 min.", "r²SCAN relaxation, 7 runs (spin-polarised): from 13 s (36 atoms, 36 k-points, 6 steps) to 72 s (18 atoms, 7×7×7 k-mesh, 4 steps) on 16 vCPUs, summing to 4.1 min.", "r²SCAN single point with band energies, 2 runs (36 atoms, 72 k-points, spin-polarised): 43 s (bands at 11 k-points) and 98 s (bands at 73 k-points) on 16 vCPUs.", "r²SCAN single point with band energies (36 atoms, 24 k-points, bands at 13 k-points, spin-polarised): 16 s on 16 vCPUs (Intel Xeon).", "r²SCAN+SOC single point with band energies (36 atoms, 24 k-points, bands at 13 k-points, with a search for the band edges over many further k-points): 4.0 min on 16 vCPUs (Intel Xeon).", "Together these used 4.5 vCPU-hours."]}}